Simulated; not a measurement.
{"formula": "Li2B24C", "space_group": "P-4n2", "property": "band gap", "method": {"name": "HSE06, without phonons or spin–orbit coupling", "program": "dft", "known_error": "In our tests HSE06 closed several narrow gaps, of up to 0.3 eV, and an optical one of 0.75 eV. A zero can also be false where the real crystal has a lower symmetry."}, "structure": {"cell": {"a": 8.862, "c": 4.988}, "sites": [["Li", "2a", 0, 0, 0], ["Li", "2c", 0, 0.5, 0.25], ["B", "8i", 0.0774, 0.2377, 0.9168], ["B", "8i", 0.0794, 0.3282, 0.5966], ["B", "8i", 0.0886, 0.7714, 0.0856], ["B", "8i", 0.0942, 0.6863, 0.4115], ["B", "8i", 0.1174, 0.1272, 0.6209], ["B", "8i", 0.2373, 0.2498, 0.4236], ["C", "2b", 0, 0, 0.5]], "relaxed_in": "r²SCAN", "starting_structure": "a guess, made by putting other elements into another crystal's structure, and relaxing or resizing it with learned potentials"}, "values": {"band_gap_eV": 0.0}, "ground_state": {"method": "r²SCAN", "program": "dft", "energy_above_hull_meV_per_atom": 14, "band_gap_eV": 0.0, "magnetic_order": "none"}, "notes_on_the_results": {"notes": ["The remaining notes are on the crystal's structure and ground state.", "The ground state's Fermi level lies about 0.7 eV below a gap of about 2.8 eV, with 4 holes between them for every 54 atoms."]}, "run_times": {"this_property": ["HSE06 single point with band energies (54 atoms, 54 k-points, bands at 8 k-points): 70 s on 16 vCPUs (AMD EPYC)."]}}